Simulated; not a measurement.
{"formula": "Ag2SO3", "space_group": "P2_1/c", "property": "point defect", "of": {"defect": "C on O's site", "site": ["O", "4e", 0.3462, 0.2196, 0.784]}, "method": {"name": "r²SCAN supercell at one k-point, searched from several starting structures in PBEsol, corrected for its size, and set against HSE06's band edges", "program": "VASP 6.6.1, with our DFT code for the band edges and the permittivity, and pydefect 0.10.1 for the correction", "known_error": "Twenty-four acceptors' levels were 0.26 eV from measured ones on average, and mostly too deep; formation energies were 0.5 eV off for Schottky and Frenkel pairs, nearly all in halides, and a like calculation of neutral oxygen vacancies was 0.8 eV off."}, "notes": ["The remaining notes are on the crystal's structure and ground state.", "r²SCAN puts Cu's and Ag's filled d levels too high, so such a compound's gap is typically 0.8 to 1.5 eV too narrow, and can close."], "caution": "Some of these results are doubtful; see the notes after them.", "values": {"host_band_gap_eV": 3.51, "stable_charges": [0], "further_charges_may_be_stable": true, "transition_levels": [], "formation_energy_with_fermi_level_at_valence_band_top_eV": {"0": 3.73}, "formation_energy_with_fermi_level_in_mid_gap_eV": 3.73, "growth_for_these_energies": {"favours_the_defect": "most", "chemical_potentials_from_elements_at_0_K_eV": {"C": -0.83, "O": -1.63}, "in_equilibrium_with": ["the phases into which the crystal would decompose, in its place", "solid AgS₂ (structure by analogy)", "solid Ag₃SO₄ from our own calculations", "solid Ag₂S₂O₇ from the Materials Project", "solid CO₂ from the Materials Project"]}}, "structure": {"cell": {"a": 4.603, "b": 8.01, "c": 10.276, "beta": 111.88}, "sites": [["Ag", "4e", 0.069, 0.0217, 0.2027], ["Ag", "4e", 0.3652, 0.1129, 0.5641], ["S", "4e", 0.313, 0.7076, 0.6201], ["O", "4e", 0.1644, 0.6238, 0.1281], ["O", "4e", 0.3086, 0.6944, 0.4721], ["O", "4e", 0.3462, 0.2196, 0.784]], "relaxed_in": "r²SCAN", "starting_structure": "a measured one from the Crystallography Open Database"}, "ground_state": {"method": "r²SCAN", "program": "our DFT code", "energy_above_hull_meV_per_atom": 97, "magnetic_order": "none"}, "notes_on_the_results": {"notes": ["Charges from +2 to −2 were calculated, in a supercell of 96 atoms whose images lie 12.2 Å apart. There, at one mean-value k-point, away from Γ, VASP relaxed 19 defect structures with PBEsol, and then, with r²SCAN, the best at each charge that the defect held. A relaxation stops, often at its first step in the second functional, once it is predicted to gain under 4 meV more in the first or 8 meV in the second, and that gain is counted. One that runs out of steps may have up to 50 meV left. The size correction (after Kumagai and Oba) uses a static permittivity of 8.4 to 11.1 by axis. Of three sites it is on the one that is lowest at a charge of −2, by 0.33 and 0.50 eV in PBEsol. Its other charges were started only there, and on another site its levels may differ.", "Aligned by the mean electrostatic potential, HSE06's valence-band top lies 0.67 eV below r²SCAN's, and its conduction-band bottom 0.31 eV above r²SCAN's, whose gap is 2.54 eV with the supercell's settings. Unless it is said below, a deep level stays put while those edges move, so its depth changes by that edge's shift.", "At a charge of −2, it has 1 S at 1.69 Å and 4 Ag at 2.07 to 2.31 Å, where O had 1 S at 1.51 Å and 1 Ag at 2.45 Å, and lies 0.6 Å off the site, and one Ag atom has moved 1.5 Å off its site. At a charge of 0, it has 1 O at 1.23 Å, where O had 1 S at 1.51 Å (of which 1 S is now 1.80 Å away), and lies 1.8 Å off the site, and one Ag atom has moved 1.4 Å towards the defect's site.", "These energies put the crystal 97 meV per atom above its competing phases of other formulas, so it is taken as level with them, which narrows the chemical potentials' range or fixes them.", "These further numbers aren't settled. A state at a charge of +1 isn't counted, since a carrier is too loosely held for this method to be trusted on its energy. A state at a charge of −1 isn't counted, since a carrier might trap itself more deeply. If they are counted, then by r²SCAN's own states, at +2, +1, 0, −1 and −2, (+1/0) lies 0.04 eV above the valence-band top, and the metastable (−1/−2) lies 0.98 eV below the conduction-band bottom. A carrier in a wide orbital is counted from its band edge there, and moves with it from r²SCAN to HSE06. The energy of a hole in a wide orbital depends on the cell. At its one k-point, the perfect crystal's highest filled level lies 0.12 eV below the valence-band top. At a charge of −1 the search for a trapped hole found one that is bound by 1.96 eV, but only 23% of it lies on its leading atom. The distortion that traps the hole costs 0.63 eV, so that its light would peak at 0.92 eV.", "At a charge of −2, but for the move of the conduction-band bottom to HSE06's, electrons are bound hardly more deeply than in the perfect crystal, if at all, and may lie on the host. So that charge isn't counted. Whether a charge more negative than 0 is stable isn't known, since that turns on an energy that this method can't give.", "These numbers aren't settled, and are only for information. With the Fermi level at the valence-band top, the formation energy came out at 8.86 eV at a charge of −2. Counted from the valence-band top, the runs put the level (0/−2) at 2.56 eV.", "O₂ is taken as no richer than at 1000 K and 1 bar, and all else is at 0 K. No growth is in equilibrium with so unstable a crystal. Its own atoms' chemical potentials are on average 0.10 eV higher than those that are used, and one element's may be many times that, which would shift the formation energies, but not the levels.", "Only the nearest neighbours are listed, so longer bonds may be left out. HSE06 often makes so wide a gap too narrow, by a few tenths of an eV or, in the widest, by over 2 eV, so levels may lie further from one edge or both than is given, and one just inside the true gap may be missed. The edges' error also passes into the formation energies of charged states, and of those with a shallow or localised carrier."]}, "run_times": {"this_property": ["Our DFT code, r²SCAN single point (24 atoms, 36 k-points): 14 s on 4 vCPUs (AMD EPYC).", "Our DFT code, HSE06 single point with band energies (24 atoms, 45 k-points, bands at 3 k-points): 5.0 min on 16 vCPUs (AMD EPYC).", "Our DFT code, r²SCAN single point with band energies (24 atoms, 64 k-points, bands at 4 k-points): 10 s on 16 vCPUs (AMD EPYC).", "Our DFT code, r²SCAN DFPT Γ-point phonons, permittivity and Born charges with their ground state (24 atoms, 54 k-points, further k-points of its own for the field's response): 6 s on one H100 GPU.", "pydefect, finite-size charge corrections, 26 runs: 2 to 5 s each on 4 vCPUs, summing to 70 s.", "Its runs, timed or not, include those on the perfect crystal, and any on an element, but not those behind its hull of competing phases."]}}